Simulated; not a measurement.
{"material": "GaN with Li on 8.33% of the cation sites and Ta on 8.33% of the cation sites, stress-free", "wanted": "its permittivity, stiffness and piezoelectric constants", "series": ["GaN with 4 Li on cation sites and 4 X on cation sites, in a cell of 48 formula units, stress-free: the element X changes", "GaN with n Li on cation sites and n Ta on cation sites, in a cell of 48 formula units, stress-free: the number n changes"], "method": "Plane-wave PAW DFT in our DFT code, at 0 K, in a neutral periodic cell of 48 formula units, Ga40Li4Ta4N48, with a smooth cutoff centred at 570 eV (510 in HSE06). Structures were searched with the learned potential PET-MAD, and relaxed on the forces of r²SCAN+rVV10. The cations are in one fixed quasi-random arrangement. The cell's a and c are relaxed, and it keeps its hexagonal shape. Values in r²SCAN, PBEsol, LDA and HSE06 are each relaxed again in that functional, on its own lattice. Gaps are between the last filled and the first empty level on four k-points that include Γ, after a search for lower electronic states. Optical permittivities and Born charges are by perturbation theory, on k-points that our DFT code refines. The ions' harmonic response, the stiffness and the Berry phases are by finite differences on a shifted 2×2×2 k-mesh, and in HSE06 on those four points.", "definitions": "Permittivities are relative and at fixed strain, stiffnesses are at fixed field, and piezoelectric constants are the proper ones. All are those of one domain, with no part from moving walls, hopping defects or a change of phase. Axis 3 is c, from a cation to the anion that it bonds along c, and the tensors are averaged about it. d33f = e33/C33 and e31f = e31 − e33·C13/C33 are a clamped film's, kt² = e33²/(e33² + ε₀·ε33·C33), and the sound speed is the longitudinal one at open circuit. The effective polar frequency is that at which one vibration with all the Born charges' strength would give the ions' part of the permittivity. The shifts are means along axis 3, for a field or a strain along it, and linearity is tested only there. Coordinations are Hoppe's effective ones.", "known_errors": ["Mean errors of r²SCAN+rVV10 against measurements at room temperature, with marks that were set beforehand: undoped wurtzites' stiffness, 5% on 15 values (mark 10%); undoped wurtzites' piezoelectric constants, 17% on 6 values (mark 20%); undoped wurtzites' static permittivity, 8% on 5 values (mark 15%); d33 in wurtzite alloys other than AlScN, 57% on 4 values (mark 30%), which misses; their gain in d33, 37% on 6 changes with doping (mark 50%); wurtzites' optical permittivity, 12% on 11 values (mark 10%) and 37% on 5 changes with doping (mark 50%), which misses.", "For GaN alone, the sizes were off by these amounts: static permittivity +0 to +1% (2 values); stiffness −2 to +5% (5 values); optical permittivity +1% (1 value).", "Most alloys' measured values are films' or resonators', and laboratories differ by up to about half, so that error may not all be the method's. Strained films, GaN's piezoelectric constants and hosts other than AlN, GaN and ZnO weren't checked against measurements.", "Against denser k-meshes, in three alloys, the semilocal permittivities, stiffnesses and e33 moved by 0.2% at most, and the shears' e by under 2%.", "In 8 polar cells VASP, along our DFT code's patterns of shifts, differed on average by 12.6% in the ions' part of ε33, 1.2% in e33 and 0.3% in C33.", "In 12 nitride alloys, the standard deviation between two or three quasi-random arrangements was 0 to 8% in e33, 1 to 12% in d33f and 0 to 5% in ε33."], "phases": {"wurtzite": {"static_permittivity_33": {"r²SCAN+rVV10": 14.93, "r²SCAN": 15.1, "PBEsol": 15.92, "LDA": 15.38, "HSE06": 14.63}, "static_permittivity_11": {"r²SCAN+rVV10": 10.71, "r²SCAN": 10.79, "PBEsol": 11.45, "LDA": 11.08, "HSE06": 10.42}, "optical_permittivity_33": {"r²SCAN+rVV10": 6.08, "r²SCAN": 6.04, "PBEsol": 6.73, "LDA": 6.59, "HSE06": 5.58}, "optical_permittivity_11": {"r²SCAN+rVV10": 5.75, "r²SCAN": 5.73, "PBEsol": 6.32, "LDA": 6.19, "HSE06": 5.34}, "e33_C_per_m2": {"r²SCAN+rVV10": 0.87, "r²SCAN": 0.75, "PBEsol": 0.84, "LDA": 0.92, "HSE06": 0.77}, "e31_C_per_m2": {"r²SCAN+rVV10": -0.46, "r²SCAN": -0.41, "PBEsol": -0.46, "LDA": -0.51, "HSE06": -0.41}, "e15_C_per_m2": {"r²SCAN+rVV10": -0.23, "r²SCAN": -0.2, "PBEsol": -0.22, "LDA": -0.25, "HSE06": -0.21}, "d33_pm_per_V": {"r²SCAN+rVV10": 4.3, "r²SCAN": 3.7, "PBEsol": 4.4, "LDA": 4.6, "HSE06": 3.8}, "d31_pm_per_V": {"r²SCAN+rVV10": -2.0, "r²SCAN": -1.7, "PBEsol": -2.1, "LDA": -2.2, "HSE06": -1.7}, "d15_pm_per_V": {"r²SCAN+rVV10": -2.8, "r²SCAN": -2.4, "PBEsol": -2.9, "LDA": -3.1, "HSE06": -2.4}, "d33f_pm_per_V": {"r²SCAN+rVV10": 2.99, "r²SCAN": 2.63, "PBEsol": 3.08, "LDA": 3.19, "HSE06": 2.7}, "e31f_C_per_m2": {"r²SCAN+rVV10": -0.74, "r²SCAN": -0.65, "PBEsol": -0.73, "LDA": -0.82, "HSE06": -0.65}, "thickness_coupling_kt2_percent": {"r²SCAN+rVV10": 1.9, "r²SCAN": 1.5, "PBEsol": 1.8, "LDA": 2.1, "HSE06": 1.6}, "C33_GPa": {"r²SCAN+rVV10": 290, "r²SCAN": 286, "PBEsol": 272, "LDA": 290, "HSE06": 285}, "C11_GPa": {"r²SCAN+rVV10": 308, "r²SCAN": 305, "PBEsol": 289, "LDA": 307, "HSE06": 310}, "C12_GPa": {"r²SCAN+rVV10": 129, "r²SCAN": 125, "PBEsol": 121, "LDA": 131, "HSE06": 125}, "C13_GPa": {"r²SCAN+rVV10": 93, "r²SCAN": 90, "PBEsol": 89, "LDA": 96, "HSE06": 91}, "C44_GPa": {"r²SCAN+rVV10": 83, "r²SCAN": 83, "PBEsol": 77, "LDA": 81, "HSE06": 86}, "sound_speed_along_c_km_per_s": {"r²SCAN+rVV10": 6.85, "r²SCAN": 6.82, "PBEsol": 6.65, "LDA": 6.78, "HSE06": 6.81}, "gap_eV": {"r²SCAN+rVV10": 1.39, "r²SCAN": 1.42, "PBEsol": 1.11, "LDA": 1.04, "HSE06": 2.25}, "lattice_constants_A": {"r²SCAN+rVV10": [3.218, 5.167], "r²SCAN": [3.225, 5.182], "PBEsol": [3.223, 5.178], "LDA": [3.192, 5.13], "HSE06": [3.226, 5.176]}, "what_explains_them_in_r²SCAN+rVV10": {"c_over_a": 1.606, "mean_u": 0.3846, "least_and_most_buckling_of_a_column_A": [0.18, 0.68], "volume_per_cation_site_A3": 23.16, "density_g_per_cm3": 6.292, "by_element": {"Ga": {"coordination": 3.8, "bond_A": 1.939, "bader_charge_e": 1.66, "born_charge_11_33_e": [2.69, 2.83], "shift_against_N_pm_per_MV_per_cm": 0.37, "shift_against_N_pm_per_percent_of_strain": 0.82}, "Li": {"coordination": 3.7, "bond_A": 2.031, "bader_charge_e": 0.88, "born_charge_11_33_e": [0.95, 1.12], "shift_against_N_pm_per_MV_per_cm": 0.62, "shift_against_N_pm_per_percent_of_strain": -0.4}, "Ta": {"coordination": 4.0, "bond_A": 1.958, "bader_charge_e": 2.52, "born_charge_11_33_e": [3.96, 4.74], "shift_against_N_pm_per_MV_per_cm": 0.41, "shift_against_N_pm_per_percent_of_strain": 1.3}, "N": {"coordination": 3.9, "bond_A": 1.951, "bader_charge_e": -1.67, "born_charge_11_33_e": [-2.65, -2.85]}}, "largest_shear_stress_that_the_held_shape_leaves_GPa": 0.2, "effective_polar_frequency_11_33_per_cm": [520, 417], "ions'_part_of_the_permittivity_33": {"linear": 8.86, "between fields of ±1 MV/cm": 8.86}, "with_the_ions_clamped": {"e33_C_per_m2": -0.79, "C33_GPa": 422}, "ions'_part_of_e33_C_per_m2": {"linear": 1.66, "between strains of ±0.5%": 1.66}}}}, "changes": {"from": "GaN, stress-free", "the wurtzite phase's static permittivity along c": {"r²SCAN+rVV10": 4.39, "r²SCAN": 4.47, "PBEsol": 4.73, "LDA": 4.68, "HSE06": 4.35, "methods_agree_on_the_sign": "yes"}, "the wurtzite phase's e33, in C/m²": {"r²SCAN+rVV10": 0.08, "r²SCAN": 0.02, "PBEsol": 0.09, "LDA": 0.11, "HSE06": 0.0, "methods_agree_on_the_sign": "too close to tell"}, "the wurtzite phase's d33 with its plane clamped, in pm/V": {"r²SCAN+rVV10": 1.03, "r²SCAN": 0.81, "PBEsol": 1.12, "LDA": 1.21, "HSE06": 0.78, "methods_agree_on_the_sign": "yes"}, "the wurtzite phase's thickness coupling kt², in %": {"r²SCAN+rVV10": 0.3, "r²SCAN": 0.1, "PBEsol": 0.3, "LDA": 0.4, "HSE06": 0.0, "methods_agree_on_the_sign": "too close to tell"}, "the wurtzite phase's C33, in GPa": {"r²SCAN+rVV10": -114, "r²SCAN": -113, "PBEsol": -110, "LDA": -119, "HSE06": -116, "methods_agree_on_the_sign": "yes"}}, "r²SCAN+rVV10_structure_of_the_wurtzite_phase": {"cell_A": [[9.653, 0.0, 0.0], [0.0, 11.147, 0.0], [0.0, 0.0, 10.333]], "fractional_positions": {"Ga": "0.9972 0.9986 0.9989; 0.1683 0.2461 0.9976; 0.0048 0.1612 0.2537; 0.1636 0.4052 0.2533; 0.0030 0.9977 0.5054; 0.1692 0.2397 0.5066; 0.0006 0.1654 0.7516; 0.1679 0.4136 0.7483; 0.0031 0.5010 0.9926; 0.1619 0.7562 0.9918; 0.9997 0.6704 0.2607; 0.1661 0.9256 0.2588; 0.9985 0.5024 0.5104; 0.1633 0.7603 0.5097; 0.0029 0.6698 0.7495; 0.1710 0.9188 0.7491; 0.3369 0.9992 0.9971; 0.5025 0.2480 0.9952; 0.3336 0.1646 0.2535; 0.4974 0.4028 0.2526; 0.4984 0.2385 0.5103; 0.3381 0.1619 0.7494; 0.3348 0.4947 0.9909; 0.5018 0.7568 0.9818; 0.5023 0.9326 0.2579; 0.4951 0.7644 0.5105; 0.4972 0.9201 0.7506; 0.8304 0.2443 0.9920; 0.6625 0.1591 0.2518; 0.6651 0.9985 0.5051; 0.8330 0.2405 0.5071; 0.6622 0.1664 0.7545; 0.8326 0.4154 0.7517; 0.6615 0.4976 0.9784; 0.8351 0.7554 0.9920; 0.8316 0.9275 0.2544; 0.6675 0.4978 0.5140; 0.8384 0.7566 0.5087; 0.6665 0.6690 0.7461; 0.8331 0.9202 0.7558", "Li": "0.3329 0.0022 0.5034; 0.5008 0.4130 0.7487; 0.3339 0.6696 0.7392; 0.6668 0.0004 0.9980", "Ta": "0.3288 0.6677 0.2191; 0.3318 0.5006 0.4941; 0.8355 0.4136 0.2473; 0.6698 0.6694 0.2507", "N": "0.9995 0.0007 0.1896; 0.1644 0.2473 0.1878; 0.9999 0.1661 0.4406; 0.1592 0.4160 0.4409; 0.9997 0.0022 0.6921; 0.1663 0.2488 0.6928; 0.0003 0.1671 0.9414; 0.1672 0.4160 0.9402; 0.0019 0.5004 0.1918; 0.1569 0.7538 0.1943; 0.9986 0.6644 0.4445; 0.1588 0.9146 0.4389; 0.0004 0.4991 0.6950; 0.1614 0.7537 0.6925; 0.0008 0.6652 0.9424; 0.1659 0.9189 0.9429; 0.3321 0.9996 0.1895; 0.5017 0.2457 0.1888; 0.3331 0.1801 0.4346; 0.5069 0.4178 0.4406; 0.3322 0.9998 0.6965; 0.5001 0.2436 0.6907; 0.3335 0.1673 0.9423; 0.4972 0.4165 0.9516; 0.3298 0.4924 0.2057; 0.5055 0.7550 0.1969; 0.3332 0.6702 0.4242; 0.5073 0.9159 0.4387; 0.3213 0.4984 0.6708; 0.5069 0.7527 0.6907; 0.3326 0.6655 0.9997; 0.4945 0.9150 0.9380; 0.6685 0.0002 0.1942; 0.8353 0.2496 0.1920; 0.6684 0.1673 0.4400; 0.8352 0.4147 0.4350; 0.6696 0.0008 0.6916; 0.8349 0.2510 0.6918; 0.6669 0.1741 0.9388; 0.8356 0.4175 0.9465; 0.6654 0.4991 0.1937; 0.8354 0.7505 0.1923; 0.6717 0.6645 0.4360; 0.8349 0.9172 0.4423; 0.6770 0.5044 0.6932; 0.8351 0.7515 0.6932; 0.6680 0.6665 0.9440; 0.8409 0.9138 0.9398"}}, "run_times": ["one phase's search with PET-MAD, and its r²SCAN+rVV10 relaxations in our DFT code, 2 runs (96 atoms): 124 to 351 s each on 8 vCPUs (AMD EPYC, Intel Xeon).", "r²SCAN+rVV10 relaxations and responses to fields and strains, for 1 phase, in our DFT code (96 atoms): 10,334 s on 16 vCPUs (Intel Xeon).", "the phases relaxed again in r²SCAN, in our DFT code, with steps from PET-MAD (96 atoms): 50 s on 8 vCPUs (AMD EPYC).", "r²SCAN relaxations and responses to fields and strains, for 1 phase, in our DFT code (96 atoms): 88 s on one H100.", "the phases relaxed again in PBEsol, in our DFT code, with steps from PET-MAD (96 atoms): 70 s on 8 vCPUs (Intel Xeon).", "PBEsol relaxations and responses to fields and strains, for 1 phase, in our DFT code (96 atoms): 75 s on one H100.", "the phases relaxed again in LDA, in our DFT code, with steps from PET-MAD (96 atoms): 84 s on 8 vCPUs (Intel Xeon).", "LDA relaxations and responses to fields and strains, for 1 phase, in our DFT code (96 atoms): 66 s on one H100.", "HSE06 relaxations and responses to fields and strains, for 1 phase, in our DFT code (96 atoms): 264 s on one H100."]}